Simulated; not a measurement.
{"formula": "Sc5RuGa2", "space_group": "Pbam", "property": "Mössbauer parameters", "of": {"nucleus": "99Ru"}, "method": {"name": "r²SCAN", "program": "dft", "known_error": "In our tests its isomer shifts missed 11 measured ones by 0.06 mm/s on average, of a range of 1.9."}, "notes": ["The parameters are for atoms at rest. Velocities are for the γ ray of 89.4 keV. The coupling is eQVzz, for the excited level's tabulated quadrupole moment Q of +231 mb (Stone, IAEA, INDC(NDS)-0833, 2021).", "The isomer shift is against Ru metal, from the density at the nucleus by a straight line that is fitted to the measured shifts of 11 sites. Four of those are complex ions, which we calculated in salts of our own choice. We haven't compared this nucleus's calculated couplings with measured ones."], "structure": {"cell": {"a": 6.118, "b": 11.412, "c": 4.515}, "sites": [["Sc", "2a", 0, 0, 0], ["Sc", "4g", 0.1252, 0.2811, 0], ["Sc", "4h", 0.1722, 0.5968, 0.5], ["Ru", "2c", 0, 0.5, 0], ["Ga", "4h", 0.1249, 0.8488, 0.5]], "relaxed_in": "r²SCAN", "starting_structure": "a calculated one from the Alexandria database"}, "values": {"sites": {"Ru": {"isomer_shift_mm_per_s": 0.26, "quadrupole_coupling_mm_per_s": -0.95, "Vzz_1e21_V_per_m2": -12.3, "asymmetry": 0.25, "Vzz_axis": "at 83° to its shortest bond (to Sc)"}}}, "ground_state": {"method": "r²SCAN", "program": "dft", "energy_above_hull_meV_per_atom": 37, "magnetic_order": "none"}, "notes_on_the_results": {"notes": ["By Löwdin's projections, Ru's d orbitals hold 7.60 electrons, and dxy + dx²−y² − (dxz + dyz)/2 − dz² is +0.01, with z along the axis of Vzz. These counts move charge from anions to cations, so they compare only between sites with like neighbours, and to about 0.03 electron. A positive imbalance makes Vzz more positive, but uneven p orbitals, which aren't counted, often outweigh it."]}, "run_times": {"this_property": ["r²SCAN single point with electric field gradients, 2 runs (16 atoms): 14 s (288 k-points) and 25 s (560 k-points) on 16 vCPUs (AMD EPYC).", "r²SCAN single point (16 atoms, 288 k-points): 22 s on 16 vCPUs (AMD EPYC).", "Together these used 16 vCPU-minutes."]}}